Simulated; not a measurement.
{"formula": "HgSnI2", "space_group": "R3m", "property": "electric field gradients and quadrupole couplings", "method": {"name": "r²SCAN+rVV10", "program": "dft", "known_error": "These runs use's own PAW data, which differ from the ground state's."}, "notes": ["The gradients are for atoms at rest. Vzz is the tensor's principal value of largest size. A coupling is the size of eQVzz/h, for the isotope's tabulated quadrupole moment Q (Stone, IAEA, INDC(NDS)-0833, 2021). A site's number counts its element's sites in the structure's order.", "Spin–orbit coupling is left out, which can move the gradients at and beside Hg, Sn and I. In our tests it moved some heavy elements' by next to nothing, and Bi's in Bi₂Se₃ by over half.", "We haven't compared a gradient at Hg with measurement, so the known error doesn't cover it.", "The remaining notes are on the crystal's structure and ground state.", "The gap of a halide in r²SCAN+rVV10 is typically 25 to 35% too narrow, by our tests.", "With spin–orbit coupling a gap in r²SCAN+rVV10 is usually too narrow, so it needn't be nearer the real one than the gap without."], "caution": "The crystal's structure or ground state is in some doubt; see the notes after the results.", "structure": {"cell": {"a": 4.398, "c": 28.74}, "sites": [["Hg", "3a", 0, 0, 0], ["Sn", "3a", 0, 0, 0.1669], ["I", "3a", 0, 0, 0.5666], ["I", "3a", 0, 0, 0.7672]], "relaxed_in": "r²SCAN+rVV10", "starting_structure": "a calculated one from the Alexandria database"}, "values": {"sites": {"Hg": {"Vzz_1e21_V_per_m2": -1.99, "asymmetry": 0.0, "Vzz_axis": "along c", "isotope": "201Hg", "quadrupole_coupling_size_MHz": 18.6, "highest_NQR_line_MHz": 9.32}, "Sn": {"Vzz_1e21_V_per_m2": 0.67, "asymmetry": 0.0}, "I1": {"Vzz_1e21_V_per_m2": 5.89, "asymmetry": 0.0, "isotope": "127I", "quadrupole_coupling_size_MHz": 98.0, "highest_NQR_line_MHz": 29.4}, "I2": {"Vzz_1e21_V_per_m2": 6.41, "asymmetry": 0.0, "isotope": "127I", "quadrupole_coupling_size_MHz": 107, "highest_NQR_line_MHz": 32.0}}}, "ground_state": {"method": "r²SCAN+rVV10", "program": "dft", "energy_above_hull_meV_per_atom": 94, "magnetic_order": "none"}, "notes_on_the_results": {"notes": ["The remaining notes are on the crystal's structure and ground state.", "The crystal's strongest bonds, judged by their lengths, formed layers before its relaxation, and now form a three-dimensional network."]}, "run_times": {"this_property": ["r²SCAN+rVV10 single point with electric field gradients (4 atoms, 338 k-points): 31 s on 4 vCPUs (Intel Xeon)."]}}